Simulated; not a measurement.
{"formula": "Fr2CeF6", "space_group": "P-3m1", "property": "electric field gradients and quadrupole couplings", "method": {"name": "r²SCAN+U (U = 1 eV on Ce)", "program": "dft", "known_error": "In our tests on 74 crystals, none a known magnet or with a U, 83 quadrupole couplings lay typically 10% from the measured ones, but small ones can be far off, and in four salts with nearly degenerate d orbitals Fe's Mössbauer splittings were mostly 1.6 to 3 times too large."}, "notes": ["The gradients are for atoms at rest. Vzz is the tensor's principal value of largest size.", "Spin–orbit coupling is left out, which can move the gradients at and beside Ce. In our tests it moved some heavy elements' by next to nothing, and Bi's in Bi₂Se₃ by over half.", "We haven't compared a gradient at Fr with measurement, so the known error doesn't cover it.", "The remaining notes are on the crystal's structure and ground state.", "Nearly all the compounds of Fr from which the hull is built are copies of like elements' compounds, so a missing competing phase is likelier than usual.", "In our tests on UO₂, CeO₂ and CeF₃, the gap in r²SCAN+U was about 1 to 3 eV too narrow (against the measured gaps in Chen and Kaltsoyannis, J. Phys. Chem. C 126, 11426, 2022; Lukens et al., Chemical Science, 2023; and Itoh et al., Journal of Luminescence, 2009).", "With spin–orbit coupling a gap in r²SCAN+U is usually too narrow, so it needn't be nearer the real one than the gap without."], "structure": {"cell": {"a": 6.726, "c": 5.036}, "sites": [["Fr", "2d", "1/3", "2/3", 0.2977], ["Ce", "1a", 0, 0, 0], ["F", "6i", 0.1575, 0.8425, 0.7708]], "relaxed_in": "r²SCAN+U (U = 1 eV on Ce)", "starting_structure": "a guess, made by putting other elements into another crystal's structure, with its cell estimated from like compounds, by learned potentials and a fit to DFT's volumes"}, "values": {"sites": {"Fr": {"Vzz_1e21_V_per_m2": -7.43, "asymmetry": 0.0}, "Ce": {"Vzz_1e21_V_per_m2": 12.3, "asymmetry": 0.0, "Vzz_axis": "along c"}, "F": {"Vzz_1e21_V_per_m2": 2.18, "asymmetry": 0.2}}}, "ground_state": {"method": "r²SCAN+U", "program": "dft", "energy_above_hull_meV_per_atom": 0, "magnetic_order": "none"}, "run_times": {"this_property": ["r²SCAN+U single point with electric field gradients (9 atoms, 243 k-points): 27 s on 4 vCPUs (Intel Xeon)."]}}